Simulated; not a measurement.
{"material": "amorphous SiO₂/largely crystalline HfO₂ with an oxide layer of 50% B and 50% Mg", "family": "dipole layers between amorphous silica and largely crystalline hafnia", "design": {"dopant": "Mg", "codopant": "B", "share": 50}, "added_cations_1e14_per_cm2": {"B": 3.63, "Mg": 3.63}, "method": "Learned potentials made this structure. NEP89 quenched the two films, and PET-MAD relaxed them, and then, with every mass set to 25 u, melted the middle of the stack at 5000 K, held it at 3200 K for 4.5 ps, cooled it to 1400 K in 9 ps and then to 100 K, and relaxed it. r²SCAN at 500 eV (PAW, Γ point, dipole correction) then relaxed it for up to 12 steps, towards 0.12 eV/Å. Atoms tagged 0 stayed where the potentials put them, and those tagged 2 moved as one body. The undoped stacks' and crystalline oxides' values were calculated beforehand in the DFT code, with the same PAW files. A threshold shift is the vacuum step of a blank, which is the same stack with a layer of HfO₂, less this stack's.", "check_against_measurements": "This method missed its check: for six elements, differences between mean shifts were 0.32 V off, where 0.25 was allowed and predicting no change gives 0.44. That supports a large change's direction, and not its size. The other quantities are unchecked.", "limits": "There is no silicon channel, gate metal or fixed charge, and the layer was put at the interface by hand. The potentials have no explicit long-range electrostatics. PET-MAD's energies favour large dipoles more than r²SCAN's do, so it probably exaggerates differences between layers. The slab's free faces can set its gap. The melt's height is fixed by an assumed volume for each oxide, which the added thickness mostly repeats.", "note": "This is one small glass. Its step scatters from glass to glass by 0.6 to 1.2 V, depending on the layer, so only the mean of many is a prediction. A state's shares are as the DFT code divides it among the atoms, and another division would give other shares.", "zero_of_the_shifts": "The blank only adds HfO₂ to HfO₂, which should shift nothing, yet its vacuum step lies 0.26 ± 0.05 V from that of the stack with no layer, for an unknown cause. So the zero of these shifts is unsure by about that much, and those from the blank were mostly more negative than the measured ones. This layer's mean shift is negative from the blank and positive from the stack with no layer, so the calculation doesn't show which way it moves a threshold.", "threshold_shift_of_all_cells_V": {"mean": -0.23, "standard_error": 0.079, "cells": 127, "mean_from_the_stack_with_no_layer": 0.039}, "r2SCAN": {"vacuum_step_hafnia_less_silica_eV": -0.413, "slab_gap_eV": 4.255, "highest_filled_state_shares": {"O": 0.94, "Si": 0.0, "Hf": 0.04, "B": 0.02, "Mg": 0.0}, "lowest_empty_state_shares": {"O": 0.43, "Si": 0.0, "Hf": 0.57, "B": 0.0, "Mg": 0.0}, "threshold_shift_V": -0.594, "largest_force_left_eV_per_angstrom": 0.064, "dopants": {"B": {"effective_coordination_number": 2.93, "oxygen_bond_angstrom": 1.374, "share_of_its_oxygens_on_Si": 0.25, "share_of_its_oxygens_on_Hf": 0.83}, "Mg": {"effective_coordination_number": 3.54, "oxygen_bond_angstrom": 1.964, "share_of_its_oxygens_on_Si": 0.82, "share_of_its_oxygens_on_Hf": 0.27}}, "Si_O_Si_bridges": 41, "oxygens_on_one_Si": 14, "O_O_bonds": 0}, "structure_from_the_learned_potentials": {"cell_angstrom": [10.5, 10.5, 28.0], "elements": "O Si O Si O O O O O O Si O Si O O O O Si O Si O O O Si O O Si O O O O Si Si Si O O Si O Si O O O O O O O Si Si Si O Si O Si Si O Si O O O O Si O Si Si O O O O O O Si O O Hf O O Hf Hf Hf Hf O Hf O O Hf O Hf Hf Hf Hf O Hf O O O Hf O O Hf Hf O O O O O O O O O O O Hf Hf O O O O O Hf O Hf Hf O Hf Hf O O O Hf O O O O O O O Hf O O O O O O O B O Mg O O O O O O O B B Mg Mg O Mg O B", "tags": "011100111010010010100100011001100000111000110001110100000111101111111011211212222112122221111221122112222122121211212221211211122221121111121211111111111111111111", "positions_angstrom": [[3.092, 1.121, 7.43], [10.139, 10.034, 9.787], [5.355, 5.793, 9.618], [6.067, 8.868, 10.791], [2.183, 6.984, 5.639], [3.866, 6.94, 7.68], [1.678, 2.322, 9.332], [9.774, 8.686, 8.908], [1.908, 1.254, 11.891], [9.058, 6.115, 8.348], [3.239, 8.727, 14.526], [5.565, 9.463, 7.272], [1.804, 0.98, 8.396], [0.197, 6.825, 10.449], [3.583, 2.873, 5.616], [0.832, 9.074, 6.278], [9.211, 0.823, 9.472], [8.568, 6.41, 6.838], [1.303, 10.256, 9.47], [7.041, 9.083, 7.834], [3.903, 4.361, 7.913], [6.536, 10.018, 11.811], [1.005, 6.893, 7.951], [4.42, 4.039, 6.399], [9.868, 6.897, 5.949], [6.268, 7.408, 11.494], [6.868, 0.382, 13.172], [9.535, 0.22, 5.27], [8.294, 2.97, 7.899], [0.374, 9.683, 13.736], [4.578, 9.174, 10.281], [8.001, 0.454, 5.802], [0.483, 0.132, 6.004], [3.167, 1.306, 5.825], [6.786, 10.088, 5.064], [8.024, 4.979, 6.215], [2.916, 5.056, 11.352], [6.738, 4.808, 11.72], [8.156, 3.933, 11.512], [7.524, 7.674, 7.08], [7.779, 2.079, 5.624], [0.487, 0.898, 7.451], [6.983, 8.887, 9.418], [9.504, 4.696, 11.133], [7.997, 10.326, 7.332], [5.934, 3.531, 6.606], [3.774, 6.914, 6.035], [7.963, 1.876, 9.129], [2.572, 2.106, 10.705], [3.224, 9.748, 13.293], [7.532, 3.424, 6.548], [4.272, 5.691, 12.037], [3.947, 5.738, 8.786], [5.308, 9.598, 5.675], [4.627, 8.132, 5.324], [0.841, 7.464, 6.427], [4.285, 0.281, 5.258], [6.54, 1.23, 8.91], [6.036, 1.704, 13.354], [9.881, 9.598, 11.344], [9.495, 9.83, 12.912], [4.343, 5.45, 5.571], [10.232, 7.112, 8.959], [5.67, 5.945, 11.208], [7.878, 2.782, 10.483], [9.927, 6.512, 12.973], [1.509, 5.263, 12.085], [2.78, 5.749, 9.884], [6.71, 9.809, 14.42], [1.712, 0.873, 5.193], [0.03, 5.818, 11.692], [8.519, 0.603, 13.057], [3.76, 3.2, 20.929], [6.455, 10.33, 18.232], [1.447, 10.407, 17.929], [8.96, 8.447, 22.883], [4.02, 6.072, 15.435], [10.257, 3.195, 22.512], [2.346, 8.448, 21.411], [5.009, 3.196, 22.513], [6.481, 10.196, 21.121], [6.94, 5.115, 16.45], [2.19, 2.924, 17.194], [9.01, 6.695, 20.926], [10.242, 10.424, 19.099], [8.96, 1.449, 22.883], [10.257, 6.695, 22.511], [10.258, 10.195, 22.512], [7.594, 1.446, 21.408], [8.765, 8.097, 17.69], [4.557, 7.816, 14.679], [4.869, 2.833, 19.215], [2.335, 4.958, 19.306], [9.009, 10.195, 20.926], [3.711, 8.449, 22.887], [1.39, 3.535, 15.456], [2.104, 7.52, 14.381], [3.711, 4.952, 22.887], [2.345, 4.949, 21.412], [3.824, 6.287, 18.771], [8.696, 8.63, 13.84], [0.902, 4.946, 22.934], [3.711, 1.449, 22.886], [8.961, 4.948, 22.884], [1.232, 6.698, 21.122], [2.172, 1.643, 15.209], [9.011, 3.196, 20.925], [6.154, 8.445, 22.931], [8.726, 10.191, 17.888], [6.482, 3.195, 21.123], [8.25, 3.412, 13.044], [5.008, 10.195, 22.512], [0.141, 7.55, 14.514], [6.428, 1.472, 19.369], [6.153, 1.446, 22.934], [10.444, 1.844, 19.185], [1.232, 3.196, 21.124], [1.232, 10.198, 21.123], [7.595, 4.946, 21.408], [7.247, 8.488, 19.024], [2.344, 1.447, 21.412], [1.184, 3.298, 18.797], [10.48, 8.364, 18.833], [7.594, 8.446, 21.408], [3.024, 0.925, 17.076], [2.758, 6.653, 17.022], [7.644, 8.214, 15.955], [3.76, 10.197, 20.928], [5.008, 6.695, 22.512], [6.481, 6.696, 21.121], [3.761, 6.699, 20.927], [5.269, 6.16, 17.123], [8.788, 5.95, 17.264], [0.903, 8.446, 22.935], [6.725, 3.404, 17.321], [2.873, 1.859, 19.214], [1.689, 8.409, 17.515], [5.686, 4.95, 14.87], [0.022, 4.211, 17.312], [0.903, 1.445, 22.936], [0.086, 5.748, 15.597], [6.153, 4.945, 22.934], [4.557, 10.265, 17.834], [5.085, 4.75, 19.259], [7.632, 8.883, 14.768], [2.806, 4.641, 14.783], [6.267, 3.567, 13.61], [10.261, 3.196, 14.317], [2.73, 8.065, 19.198], [4.704, 2.329, 17.182], [2.78, 9.486, 15.934], [3.705, 1.109, 10.147], [8.262, 4.235, 15.186], [6.706, 1.083, 16.644], [6.095, 2.221, 16.945], [8.999, 3.624, 14.226], [4.936, 0.309, 8.994], [3.241, 10.127, 11.383], [10.437, 8.266, 16.366], [1.774, 0.578, 13.682], [3.222, 3.491, 11.22], [9.947, 5.311, 16.712]]}, "structure_after_r2SCAN": {"cell_angstrom": [10.5, 10.5, 28.0], "elements": "O Si O Si O O O O O O Si O Si O O O O Si O Si O O O Si O O Si O O O O Si Si Si O O Si O Si O O O O O O O Si Si Si O Si O Si Si O Si O O O O Si O Si Si O O O O O O Si O O Hf O O Hf Hf Hf Hf O Hf O O Hf O Hf Hf Hf Hf O Hf O O O Hf O O Hf Hf O O O O O O O O O O O Hf Hf O O O O O Hf O Hf Hf O Hf Hf O O O Hf O O O O O O O Hf O O O O O O O B O Mg O O O O O O O B B Mg Mg O Mg O B", "tags": "011100111010010010100100011001100000111000110001110100000111101111111011211212222112122221111221122112222122121211212221211211122221121111121211111111111111111111", "positions_angstrom": [[3.092, 1.121, 7.43], [10.134, 10.033, 9.774], [5.367, 5.8, 9.594], [6.057, 8.91, 10.788], [2.183, 6.984, 5.639], [3.866, 6.94, 7.68], [1.594, 2.359, 9.274], [9.767, 8.691, 8.889], [1.82, 1.318, 11.815], [9.058, 6.115, 8.348], [3.362, 8.904, 14.411], [5.565, 9.463, 7.272], [1.804, 0.98, 8.396], [0.227, 6.858, 10.437], [3.583, 2.873, 5.616], [0.832, 9.074, 6.278], [9.223, 0.829, 9.459], [8.568, 6.41, 6.838], [1.305, 10.247, 9.468], [7.041, 9.083, 7.834], [3.903, 4.361, 7.913], [6.566, 10.05, 11.791], [1.005, 6.893, 7.951], [4.42, 4.039, 6.399], [9.868, 6.897, 5.949], [6.249, 7.441, 11.472], [6.906, 0.494, 13.093], [9.535, 0.22, 5.27], [8.294, 2.97, 7.899], [0.44, 9.868, 13.674], [4.576, 9.241, 10.266], [8.001, 0.454, 5.802], [0.483, 0.132, 6.004], [3.167, 1.306, 5.825], [6.786, 10.088, 5.064], [8.024, 4.979, 6.215], [2.934, 5.088, 11.357], [6.79, 4.848, 11.673], [8.218, 3.976, 11.548], [7.524, 7.674, 7.08], [7.779, 2.079, 5.624], [0.487, 0.898, 7.451], [6.979, 8.908, 9.417], [9.565, 4.75, 11.195], [7.997, 10.326, 7.332], [5.934, 3.531, 6.606], [3.774, 6.914, 6.035], [7.991, 1.907, 9.16], [2.491, 2.163, 10.64], [3.293, 9.909, 13.168], [7.532, 3.424, 6.548], [4.317, 5.676, 12.021], [3.947, 5.738, 8.786], [5.308, 9.598, 5.675], [4.627, 8.132, 5.324], [0.841, 7.464, 6.427], [4.285, 0.281, 5.258], [6.557, 1.28, 8.965], [6.068, 1.819, 13.222], [9.888, 9.602, 11.326], [9.543, 9.959, 12.879], [4.343, 5.45, 5.571], [10.231, 7.118, 8.954], [5.7, 5.962, 11.178], [7.988, 2.814, 10.516], [9.984, 6.674, 12.961], [1.55, 5.344, 12.115], [2.793, 5.793, 9.893], [6.783, 10.002, 14.403], [1.712, 0.873, 5.193], [0.07, 5.902, 11.721], [8.553, 0.725, 12.947], [4.04, 3.492, 20.844], [6.713, 10.604, 18.125], [1.701, 10.663, 17.831], [9.241, 8.738, 22.798], [4.21, 6.267, 15.372], [10.537, 3.487, 22.426], [2.626, 8.739, 21.325], [5.289, 3.487, 22.428], [6.761, 10.487, 21.036], [7.135, 5.342, 16.42], [2.379, 3.157, 17.083], [9.29, 6.986, 20.84], [10.515, 10.702, 19.031], [9.24, 1.74, 22.798], [10.537, 6.986, 22.426], [10.539, 10.486, 22.427], [7.874, 1.737, 21.322], [9.006, 8.348, 17.694], [4.679, 7.977, 14.519], [5.127, 3.149, 19.108], [2.602, 5.234, 19.216], [9.289, 10.486, 20.841], [3.992, 8.74, 22.802], [1.556, 3.738, 15.368], [2.204, 7.724, 14.268], [3.991, 5.244, 22.802], [2.625, 5.24, 21.326], [4.07, 6.583, 18.693], [8.771, 8.802, 13.868], [1.182, 5.238, 22.848], [3.991, 1.74, 22.801], [9.241, 5.239, 22.799], [1.512, 6.989, 21.037], [2.363, 1.873, 15.092], [9.291, 3.488, 20.84], [6.434, 8.736, 22.846], [8.987, 10.45, 17.835], [6.763, 3.487, 21.037], [8.279, 3.532, 13.111], [5.289, 10.486, 22.427], [0.26, 7.735, 14.472], [6.621, 1.725, 19.282], [6.433, 1.737, 22.849], [10.743, 2.104, 19.162], [1.512, 3.488, 21.039], [1.512, 10.489, 21.038], [7.876, 5.237, 21.323], [7.496, 8.771, 19.002], [2.624, 1.739, 21.327], [1.449, 3.573, 18.726], [10.735, 8.633, 18.784], [7.874, 8.738, 21.323], [3.264, 1.177, 16.967], [2.971, 6.904, 16.935], [7.776, 8.555, 16.031], [4.04, 10.489, 20.843], [5.288, 6.987, 22.426], [6.761, 6.987, 21.036], [4.041, 6.99, 20.842], [5.485, 6.43, 17.034], [8.986, 6.21, 17.194], [1.183, 8.738, 22.85], [6.885, 3.683, 17.387], [3.152, 2.151, 19.104], [1.912, 8.656, 17.438], [5.876, 5.109, 14.851], [0.216, 4.478, 17.319], [1.183, 1.737, 22.85], [0.261, 5.928, 15.528], [6.433, 5.236, 22.848], [4.825, 10.534, 17.666], [5.337, 5.07, 19.205], [7.73, 9.12, 14.799], [2.984, 4.846, 14.719], [6.281, 3.66, 13.6], [10.396, 3.352, 14.249], [2.985, 8.356, 19.102], [4.917, 2.6, 17.053], [2.966, 9.691, 15.814], [3.586, 1.135, 10.033], [8.462, 4.369, 15.252], [6.984, 1.406, 16.567], [6.312, 2.501, 16.89], [9.119, 3.752, 14.242], [4.951, 0.361, 9.01], [3.096, 10.137, 11.253], [10.633, 8.465, 16.313], [1.863, 0.742, 13.644], [3.182, 3.52, 11.17], [10.134, 5.536, 16.67]]}, "run_times": ["melt and quench of 2 cells with the learned potential PET-MAD, 64 runs (162 atoms): 2,674 to 4,575 s each on 4 vCPUs (AMD EPYC, Intel Xeon).", "r²SCAN relaxation, 128 runs (162 atoms): 99 to 1,332 s each on 16 vCPUs (AMD EPYC, Intel Xeon).", "HSE06 single point, 4 runs (162 atoms): 365 to 832 s each on 16 vCPUs (AMD EPYC, Intel Xeon)."]}